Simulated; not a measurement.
{"formula": "CaNb2F12", "space_group": "C2", "property": "spin–orbit splittings at the band edges", "method": {"name": "r²SCAN with spin–orbit coupling", "program": "dft", "known_error": "In our tests on 11 semiconductors with no atom heavier than tellurium, r²SCAN's split-off energies were typically 5% under the measured ones (in Carrier and Wei, arXiv:cond-mat/0403409), while its gaps are usually too narrow, and its spin splittings have had only one test against measurement (Sakano et al., arXiv:1205.3005)."}, "notes": ["The bands, and so the gap, were made self-consistent with spin–orbit coupling, with no atom moved.", "Coordinates of k are in the reciprocal axes of the conventional cell.", "The remaining notes are on the crystal's structure and ground state.", "The gap of a halide in r²SCAN+rVV10 is typically 25 to 35% too narrow, by our tests."], "structure": {"cell": {"a": 5.071, "b": 8.723, "c": 9.766, "beta": 100.72}, "sites": [["Ca", "2a", 0, 0, 0], ["Nb", "4c", 0.0998, 0.6659, 0.2802], ["F", "4c", 0.0938, 0.8156, 0.8551], ["F", "4c", 0.1008, 0.5186, 0.8548], ["F", "4c", 0.153, 0.1639, 0.8545], ["F", "4c", 0.1852, 0.6653, 0.6256], ["F", "4c", 0.2081, 0.0067, 0.6257], ["F", "4c", 0.2106, 0.3259, 0.6254]], "relaxed_in": "r²SCAN+rVV10", "starting_structure": "a guess, made by putting other elements into another crystal's structure, and relaxing or resizing it with learned potentials"}, "values": {"r²SCAN_gap_without_the_coupling_eV": 6.18, "r²SCAN_gap_with_the_coupling_eV": 6.16, "valence_top_at": "near k = (0, 1, 0.13)", "conduction_bottom_at": "zone-boundary point k = (0.5, 0.5, −0.5)", "valence_spin_splitting_meV": 5, "valence_spin_splitting_coefficient_α_eV_Å": "under 0.05", "conduction_spin_splitting_meV": 0, "conduction_spin_splitting_coefficient_α_eV_Å": "under 0.05"}, "ground_state": {"method": "r²SCAN+rVV10", "program": "dft", "energy_above_hull_meV_per_atom": 6, "magnetic_order": "none"}, "notes_on_the_results": {"notes": ["Without the coupling, neither edge is a threefold level that lies clear of the other bands, so no split-off energy is given.", "Spins at the valence edge: the band's two branches lie 4.7 meV apart. The edge lies 0.082 Å⁻¹ from the zone-boundary point k = (0, 1, 0), where time reversal makes them meet, and under 1 meV higher than the band there. Near that point they have no splitting that is linear in k, or one with a coefficient under 0.05 eV Å.", "Spins at the conduction edge: the band's two branches lie within 1 meV of each other. Near the zone-boundary point k = (0.5, 0.5, −0.5) they have no splitting that is linear in k, or one with a coefficient under 0.05 eV Å.", "The remaining notes are on the crystal's structure and ground state.", "The crystal's relaxation began in space group P1 with 15 atoms in the primitive cell, and ended within 0.03 Å of the higher symmetry of space group C2."]}, "run_times": {"this_property": ["r²SCAN single point (15 atoms, 60 k-points): 12 s on 4 vCPUs (AMD EPYC).", "r²SCAN single point (15 atoms, 192 k-points): 12 s on 16 vCPUs (AMD EPYC).", "r²SCAN single point with band energies, 2 runs (15 atoms, 60 k-points): 11 s (bands at 112 k-points) and 14 s (bands at 133 k-points) on 16 vCPUs (AMD EPYC).", "r²SCAN+SOC single point with band energies (15 atoms, 60 k-points, with a search for the band edges over many further k-points): 48 s on 16 vCPUs (AMD EPYC).", "Together these used 23 vCPU-minutes."]}}